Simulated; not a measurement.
{"formula": "MgCuP", "space_group": "P4/nmm", "property": "core-level shift in X-ray photoemission", "of": {"line": "Mg 2p", "reference": "magnesium, in space group 194"}, "method": {"name": "r²SCAN without spin–orbit coupling, with a core electron taken out of one atom in a supercell of 48 atoms, and the valence electrons relaxed (ΔSCF). Our own script subtracts the reference crystal's result", "program": "VASP 6.6.1, with our DFT code and pydefect 0.10.1 for a charged supercell's images", "known_error": "In our tests on 31 lines of mostly covalent crystals with a gap and no oxygen or halogen, it missed the measured shifts by 0.3 eV on average, usually too high, and by about 0.9 in diamond, AlN and ZnS, while in ionic oxides most shifts were about 1 eV too high."}, "notes": ["The hole leaves the supercell charged. The screening part includes a correction of +0.18 eV for its periodic images, with the electrons' permittivity of 12.8 to 13.0 that our DFT code gives in r²SCAN.", "Counted from the valence band's top, as the known error's measurements of such crystals are too, a shift tells as much of that top as of the atom's charge. Counted from the Fermi level, as most spectra are, the line would lie higher by up to that top's real distance from the conduction band. The top is r²SCAN's, whose error differs between kinds of state, so a small shift between two crystals with unlike tops may be the functional's.", "A positive shift is a higher binding energy than the reference's. The initial-state part is from the level's depth in the ground state, and the screening part is positive where the hole is screened less well than in the reference. Satellites, vibrations and surfaces are left out.", "The level's depth is from the crystal's own cell, and the screening part from two runs of the supercell with the same settings, with the hole and without. There the hole's atom is a species of its own, and the others may have softer PAW files.", "The reference was calculated at its measured structure."], "caution": "Some of these results are doubtful; see the notes after them.", "values": {"binding_energy_from_the_valence_band_top_eV": 50.97, "binding_energy_shift_eV": 1.47, "initial_state_part_eV": 0.73, "screening_part_eV": 0.75, "counted_from": "the valence band's top", "reference_counted_from": "the Fermi level"}, "structure": {"origin_choice": 2, "cell": {"a": 3.827, "c": 6.128}, "sites": [["Mg", "2c", 0.25, 0.25, 0.3325], ["Cu", "2a", 0.75, 0.25, 0], ["P", "2c", 0.25, 0.25, 0.7529]], "relaxed_in": "r²SCAN", "starting_structure": "a calculated one from the Alexandria database"}, "ground_state": {"method": "r²SCAN", "program": "our DFT code", "energy_above_hull_meV_per_atom": 19, "magnetic_order": "none"}, "notes_on_the_results": {"notes": ["In r²SCAN, whose gaps are usually too narrow, the hole pulls an empty level down to the valence band, and 0.1 electrons fall into it. That makes the energy less sure than usual. If a real hole does so too, its line has satellites, and this is the energy of its best screened part.", "The remaining notes are on the crystal's structure and ground state.", "The crystal lies 19 meV per atom above another structure of this formula, one from the Materials Project in space group Pnma.", "In r²SCAN, a gap as narrow as this crystal's is often half the real one, or less."]}, "run_times": {"this_property": ["Our DFT code, r²SCAN DFPT permittivity and Born charges with their ground state (6 atoms, 384 k-points, further k-points of its own for the field's response): 18 s on 16 vCPUs (AMD EPYC).", "pydefect, image-charge correction: 1 s on 4 vCPUs (Intel Xeon).", "Its runs, timed or not, include those on its reference."]}}